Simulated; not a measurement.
{"formula": "Zr2RhPt5", "space_group": "Pbam", "property": "electric field gradients and quadrupole couplings", "method": {"name": "r²SCAN", "program": "dft", "known_error": "These runs use's own PAW data, which differ from the ground state's."}, "notes": ["The gradients are for atoms at rest. Vzz is the tensor's principal value of largest size. A coupling is the size of eQVzz/h, for the isotope's tabulated quadrupole moment Q (Stone, IAEA, INDC(NDS)-0833, 2021). A site's number counts its element's sites in the structure's order.", "Spin–orbit coupling is left out, which can move the gradients at and beside Pt. In our tests it moved some heavy elements' by next to nothing, and Bi's in Bi₂Se₃ by over half."], "caution": "Some of these results are doubtful; see the notes after them.", "values": {"sites": {"Zr": {"Vzz_1e21_V_per_m2": -0.43, "asymmetry": 0.29, "isotope": "91Zr", "quadrupole_coupling_size_MHz": 1.82, "highest_NQR_line_MHz": 0.538}, "Rh": {"Vzz_1e21_V_per_m2": -4.06, "asymmetry": 0.28}, "Pt1": {"Vzz_1e21_V_per_m2": -8.51, "asymmetry": 0.05, "Vzz_axis": "at 45° to its shortest bond (to Pt)"}, "Pt2": {"Vzz_1e21_V_per_m2": -8.08, "asymmetry": 0.08, "Vzz_axis": "along c"}, "Pt3": {"Vzz_1e21_V_per_m2": -7.7, "asymmetry": 0.09, "Vzz_axis": "at 45° to its shortest bond (to Pt)"}}}, "structure": {"cell": {"a": 5.676, "b": 11.359, "c": 3.982}, "sites": [["Zr", "4g", 0.2416, 0.1219, 0], ["Rh", "2b", 0, 0, 0.5], ["Pt", "2d", 0, 0.5, 0.5], ["Pt", "4g", 0.2477, 0.3752, 0], ["Pt", "4h", 0.0057, 0.7502, 0.5]], "relaxed_in": "r²SCAN", "starting_structure": "a calculated one from the Alexandria database"}, "ground_state": {"method": "r²SCAN", "program": "dft", "energy_above_hull_meV_per_atom": 0, "magnetic_order": "none"}, "notes_on_the_results": {"notes": ["By Löwdin's projections in the DFT code, Pt1's d orbitals hold 8.96 electrons, and dxy + dx²−y² − (dxz + dyz)/2 − dz² is 0.00, with z along the axis of Vzz; Pt2's d orbitals hold 8.95 electrons, and dxy + dx²−y² − (dxz + dyz)/2 − dz² is 0.00, with z along the axis of Vzz; Pt3's d orbitals hold 8.96 electrons, and dxy + dx²−y² − (dxz + dyz)/2 − dz² is +0.01, with z along the axis of Vzz. These counts move charge from anions to cations, so they compare only between sites with like neighbours, and to about 0.03 electron. A positive imbalance makes Vzz more positive, but uneven p orbitals, which aren't counted, often outweigh it.", "The gradient at Pt1, Pt2 and Pt3 is what is left of large parts that cancel.", "At Zr and Rh, a coarser mesh of k-points may change the gradient by up to a quarter, or by 0.04 × 10²¹ V/m² where it is small.", "We haven't compared a gradient at Pt1, Pt2 and Pt3 with measurement, so the known error doesn't cover it."]}, "run_times": {"this_property": ["r²SCAN single point with electric field gradients (16 atoms, 704 k-points): 2.1 min on 4 vCPUs (Intel Xeon).", "r²SCAN single point with electric field gradients on a coarser k-mesh as a check (16 atoms, 324 k-points): 2.1 min on 4 vCPUs (Intel Xeon).", "r²SCAN single point (16 atoms, 324 k-points): 16 s on 16 vCPUs (AMD EPYC).", "Together these used 21 vCPU-minutes."]}}